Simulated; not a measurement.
{"formula": "Ge4Se3S", "space_group": "P-1", "property": "point defect", "of": {"defect": "S on Ge's site", "site": ["Ge", "2i", 0.244, 0.8698, 0.3799]}, "method": {"name": "r²SCAN+rVV10 supercell at one k-point, searched from several starting structures in PBEsol, corrected for its size, and set against HSE06's band edges, with the energies of the states that are stable or nearly so from a larger supercell of 144 atoms", "program": "VASP 6.6.1, with our DFT code for the band edges and the permittivity, and pydefect 0.10.1 for the correction", "known_error": "This sort of defect wasn't checked systematically, but donors' levels deeper than 0.1 eV were 0.4 eV from measured ones on average, and anion vacancies' 0.6 eV; formation energies were 0.5 eV off for Schottky and Frenkel pairs, nearly all in halides, and a like calculation of neutral oxygen vacancies was 0.8 eV off; those tests had no larger supercell."}, "notes": ["Only the nearest neighbours are listed, so longer bonds may be left out. An element's sites are numbered in the order in which the structure lists them.", "The remaining notes are on the crystal's structure and ground state.", "The gap in r²SCAN+rVV10 is typically 20 to 30% too narrow, by our tests."], "caution": "Some of these results are doubtful; see the notes after them.", "structure": {"cell": {"a": 5.877, "b": 5.877, "c": 11.481, "alpha": 101.78, "beta": 102.24, "gamma": 100.62}, "sites": [["Ge", "2i", 0.1279, 0.2457, 0.1247], ["Ge", "2i", 0.2415, 0.6162, 0.6207], ["Ge", "2i", 0.244, 0.8698, 0.3799], ["Ge", "2i", 0.3624, 0.255, 0.8678], ["Se", "2i", 0.2074, 0.6968, 0.1511], ["Se", "2i", 0.2975, 0.8065, 0.8499], ["Se", "2i", 0.3034, 0.2988, 0.3547], ["S", "2i", 0.1889, 0.2113, 0.6501]], "relaxed_in": "r²SCAN+rVV10", "starting_structure": "an ordered model of a disordered alloy, made by putting other elements into a structure from the Materials Project or the Crystallography Open Database and relaxing it with the learned potential PET-OMat"}, "values": {"host_band_gap_eV": 1.45, "stable_charges": [0, -2], "transition_levels": [{"charges": "0/-2", "above_valence_band_eV": 0.61, "below_conduction_band_eV": 0.84}], "formation_energy_with_fermi_level_at_valence_band_top_eV": {"+2": 2.51, "+1": 2.39, "0": 2.02, "-1": 3.04, "-2": 3.24}, "formation_energy_with_fermi_level_in_mid_gap_eV": 1.79, "growth_for_these_energies": {"favours_the_defect": "most", "chemical_potentials_from_elements_at_0_K_eV": {"S": -0.6, "Ge": 0.0}, "in_equilibrium_with": ["the phases into which the crystal would decompose, in its place", "solid GeS₂ from the Materials Project", "solid GeSe from Alexandria"]}}, "ground_state": {"method": "r²SCAN+rVV10", "program": "our DFT code", "energy_above_hull_meV_per_atom": 31, "magnetic_order": "none"}, "notes_on_the_results": {"notes": ["Charges from +2 to −2 were calculated, in a supercell of 64 atoms whose images lie 11.8 Å apart. There, at one mean-value k-point, away from Γ, VASP relaxed 50 defect structures with PBEsol, and then, with r²SCAN+rVV10, the best at each charge that the defect held. A relaxation stops, often at its first step in the second functional, once it is predicted to gain under 4 meV more in the first or 8 meV in the second, and that gain is counted. One that runs out of steps may have up to 50 meV left. The size correction (after Kumagai and Oba) uses a static permittivity of 17 to 22 by axis. Each of three sites of Ge had its own search through the charges. The numbers here are for the site Ge3, on which the defect costs least in r²SCAN+rVV10, to within 0.05 eV, at a charge of 0. Of the four sites that Ge has, only three were calculated.", "Aligned by the mean electrostatic potential, HSE06's valence-band top lies 0.15 eV below r²SCAN+rVV10's, and its conduction-band bottom 0.21 eV above r²SCAN+rVV10's, whose gap is 1.10 eV with the supercell's settings. Unless it is said below, a deep level stays put while those edges move, so its depth changes by that edge's shift.", "With r²SCAN+rVV10, VASP also relaxed the states that are stable or nearly so in a larger supercell, of 144 atoms whose images lie 15.6 Å apart, and corrected them likewise. That changed their energies by −0.04 eV at 0, −0.06 eV at −1 and −0.01 eV at −2. The results include those changes, while the structures, the relaxation that follows a capture and any other state's energy are the first cell's. Counting from the valence-band top, the first cell alone gave (0/−2) at 0.60 eV.", "The level (0/−2) takes more than one electron at once (negative U), and there the charge −1 lies 0.41 eV higher. No positive state was found to be stable in the gap (though the crossing (+1/0) lies only 0.38 eV inside the valence band).", "At a charge of 0, it has 2 Se at 2.24 Å, where Ge had 1 S at 2.44 Å and 2 Se at 2.56 Å, and lies 0.6 Å off the site. At a charge of −2, it has 1 S at 2.02 Å and 1 Ge at 2.36 Å, where Ge had 1 S at 2.44 Å and 2 Se at 2.56 Å, and lies 1.8 Å off the site, and one S atom has moved 0.9 Å away from the defect's site.", "At a charge of +2 it or the atoms near it can rearrange, but the best such structure that was found misses being stable by 0.49 eV where it comes nearest: it has 1 S at 2.03 Å and 2 Se at 2.29 to 2.45 Å, where Ge had 1 S at 2.44 Å and 2 Se at 2.56 Å, and lies 0.5 Å off the site.", "These energies put the crystal 31 meV per atom above its competing phases of other formulas, so it is taken as level with them, which narrows the chemical potentials' range or fixes them.", "At a charge of −1 the defect can capture a hole from the valence-band top, which frees 1.02 eV. Its luminescence isn't settled, since with the atoms held the charge of 0 didn't stay on the defect, so these numbers are only for information. The atoms then rearrange, by 18.9 amu^½ Å in mass-weighted distance, and give 0.84 eV to phonons, so the emission peaks at 0.18 eV. Of that relaxation, 0.03 eV is the correction for the cell's size, mostly for the ions' polarisation beyond it. The motion and its forces are only those within the cell. An atom moves by 1.5 Å or more, so that distance is too long if a like site lies nearer. By the forces that set off that motion, the phonons' mean energy is 4 meV, and so the Huang–Rhys factor is 229. That makes the band 0.13 eV wide at half its height in the cold, and 0.49 eV at 300 K. The two states' parabolas cross 0.01 eV up, which is the classical barrier to capture without light. Any error in HSE06's gap passes into these energies. This capture is at the level (0/−1), 1.02 eV above the valence-band top and 0.43 eV below the conduction-band bottom. That isn't among the levels above, since the state at a charge of −1 misses being stable by 0.41 eV where it comes nearest. In that state, with one unpaired electron, it has 1 S at 2.00 Å and 1 Ge at 2.39 Å, where Ge had 1 S at 2.44 Å and 2 Se at 2.56 Å, and lies 1.7 Å off the site, and one S atom has moved 0.8 Å away from the defect's site.", "The levels on the other sites are only for information, and are from r²SCAN+rVV10's energies in the first supercell, counted from HSE06's valence-band top. On Ge2 it costs 0.13 eV more in mid-gap, and has (0/−1) at 0.53 eV; (−1/−2) at 0.67 eV. On Ge1 it costs 0.36 eV more in mid-gap, and has no level in the gap."]}, "run_times": {"this_property": ["Our DFT code, r²SCAN single point (16 atoms, 32 k-points): 13 s on 4 vCPUs (AMD EPYC).", "Our DFT code, r²SCAN single point (16 atoms, 140 k-points): 18 s on 16 vCPUs (AMD EPYC).", "Our DFT code, r²SCAN single point with band energies, 3 runs (16 atoms): from 8 s (60 k-points, bands at 4 k-points) to 20 s (32 k-points, bands at 133 k-points) on 16 vCPUs (AMD EPYC), summing to 41 s.", "Our DFT code, r²SCAN single point with band energies (16 atoms, 32 k-points, bands at 15 k-points): 17 s on 4 vCPUs (AMD EPYC).", "Our DFT code, HSE06 single point with band energies (16 atoms, 60 k-points, bands at 9 k-points): 6.8 min on 32 vCPUs (AMD EPYC).", "Our DFT code, r²SCAN DFPT Γ-point phonons, permittivity and Born charges with their ground state (16 atoms, 84 k-points, 216-point k-mesh for the density and further k-points of its own for the field's response): 7.6 min on 16 vCPUs (AMD EPYC).", "pydefect, finite-size charge corrections, 44 runs: 2 to 3 s each on 4 vCPUs (AMD EPYC), summing to 2.0 min.", "Its runs, timed or not, include those on the perfect crystal, and any on an element, but not those behind its hull of competing phases."]}}